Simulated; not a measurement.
{"formula": "Y3Cu2CmO8", "space_group": "P4mm", "property": "magnetic ground state among collinear orders", "method": {"name": "r²SCAN+U (U = 3 eV on Cu)", "program": "dft", "known_error": "It can choose the wrong order, or give one to a crystal that really has none, and on three antiferromagnets of divalent Cu in our tests, r²SCAN with a U made the strongest coupling 1.3 to 1.9 times the measured one."}, "notes": ["The moments are spins alone, and a site's is that within a sphere whose radius is about 0.4 of its atom's shortest bond.", "A label such as Cu1 counts that element's sites, in the structure's order.", "The values with spin–orbit coupling rest on a further run, with no atom moved and the spins started along c. All the others leave it out.", "Nearly all the compounds of Cm from which the hull is built are copies of like elements' compounds, so a missing competing phase is likelier than usual.", "The fillings of the 5f orbitals in these states weren't compared, so some of the difference between them may not be a coupling of the spins.", "In our tests on ten oxides and oxychlorides of divalent Cu, the gap in r²SCAN with a U missed measured ones by 0.4 eV on average, and was from 1.0 too narrow to 0.4 too wide.", "With spin–orbit coupling a gap in r²SCAN+U is usually too narrow, so it needn't be nearer the real one than the gap without."], "caution": "Some of these results are doubtful; see the notes after them.", "structure": {"cell": {"a": 3.87, "c": 11.754}, "sites": [["Y", "1a", 0, 0, 0], ["Y", "1a", 0, 0, 0.298], ["Y", "1b", 0.5, 0.5, 0.4926], ["Cu", "1a", 0, 0, 0.6401], ["Cu", "1b", 0.5, 0.5, 0.148], ["Cm", "1b", 0.5, 0.5, 0.7964], ["O", "2c", 0.5, 0, 0.1475], ["O", "2c", 0.5, 0, 0.3945], ["O", "2c", 0.5, 0, 0.6395], ["O", "2c", 0.5, 0, 0.902]], "relaxed_in": "r²SCAN+U (U = 3 eV on Cu)", "starting_structure": "a guess, made by putting other elements into another crystal's structure, with its cell estimated from like compounds, by learned potentials and a fit to DFT's volumes"}, "values": {"magnetic_order": "antiferromagnetic", "kind_of_order_is_decided_in_this_method": true, "net_moment_μB_per_formula_unit": 0.0, "site_moments_μB": {"Cu1": [0.56, -0.56], "Cu2": [0.57, -0.57], "Cm": [6.32, -6.32]}, "with_spin_orbit": {"sizes_of_spin_moments_μB": {"Cu": 0.56, "Cm": 6.12}}, "without_it_on_the_same_k_points": {"sizes_of_spin_moments_μB": {"Cu": 0.56, "Cm": 6.32}}, "list_of_orders": [{"order": "the ground state's order (spins opposed in half of the Cm–Cu1 pairs at 3.27 Å, all of the Cu1–Cu1 pairs at 3.87 Å, all of the Cu2–Cu2 pairs at 3.87 Å and all of the Cm–Cu2 pairs at 4.13 Å)", "energy_meV_per_magnetic_atom": -97}, {"order": "spins opposed in half of the Cm–Cu1 pairs at 3.27 Å, all of the Cu1–Cu1 pairs at 3.87 Å, all of the Cu2–Cu2 pairs at 3.87 Å and none of the Cm–Cu2 pairs at 4.13 Å", "energy_meV_per_magnetic_atom": -96}, {"order": "spins opposed in half of the Cm–Cu1 pairs at 3.27 Å, half of the Cu1–Cu1 pairs at 3.87 Å, half of the Cu2–Cu2 pairs at 3.87 Å and none of the Cm–Cu2 pairs at 4.13 Å", "energy_meV_per_magnetic_atom": -31}, {"order": "parallel spins (0.3 μB on only half of the Cu)", "energy_meV_per_magnetic_atom": 0}]}, "ground_state": {"method": "r²SCAN+U", "program": "dft", "energy_above_hull_meV_per_atom": 30}, "notes_on_the_results": {"notes": ["By their coarse meshes of k-points, the list's energies can be several meV off.", "Spins are opposed in half of the Cm–Cu1 pairs at 3.30 Å and in all of the Cm–Cm pairs at 3.87 Å. The pairs that O bridges at over 140° are Cu–O–Cu at 3.87 Å (180°), all opposed.", "This is the lowest state found from 13 collinear starts. The list's distances and energies, per Cu or Cm atom, are from rougher runs with fewer k-points, on the structure relaxed from parallel spins. With the two compared states relaxed and with the full k-points, this state lies 104 meV per Cu or Cm atom below parallel spins. The list leaves out further states, from −31 up.", "The electrons with a U may settle in several states, and this is the lowest that a search found in this cell."]}}